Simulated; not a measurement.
{"formula": "Ba2ZnSnTe5", "space_group": "Cmc2_1", "property": "plasma frequency and Fermi velocity", "method": {"name": "r²SCAN+rVV10", "program": "The DFT code and BoltzTraP2 26.3.1", "known_error": "In our tests on 28 metals, its plasma frequencies missed the measured ones by 13% in the median and were mostly too high, most of all in the magnets Fe and FeSn, at 1.7 and 2.6 times the measured."}, "notes": ["BoltzTraP2 interpolated the bands from 16394 irreducible k-points. The sums over the Fermi surface are at 300 K, without spin–orbit coupling. The plasma frequency is Drude's, unscreened. All electrons are taken to have one mean free path λ, which isn't calculated. Correlations that make electrons heavier are left out."], "caution": "Some of these results are doubtful; see the notes after them.", "structure": {"cell": {"a": 4.516, "b": 21.974, "c": 12.6}, "sites": [["Ba", "4a", 0, 0.1146, 0], ["Ba", "4a", 0, 0.1158, 0.4177], ["Zn", "4a", 0, 0.4553, 0.139], ["Sn", "4a", 0, 0.2326, 0.7077], ["Te", "4a", 0, 0.0828, 0.7186], ["Te", "4a", 0, 0.275, 0.047], ["Te", "4a", 0, 0.2756, 0.3679], ["Te", "4a", 0, 0.3642, 0.7087], ["Te", "4a", 0, 0.5, 0.9529]], "relaxed_in": "r²SCAN+rVV10", "starting_structure": "a calculated one from the Alexandria database"}, "values": {"plasma_frequency_eV": 2.13, "rms_fermi_velocity_1e5_m_per_s": 5.33, "resistivity_times_mean_free_path_1e-16_ohm_m2": 63.3, "lowest_plasma_frequency_eV": 0.27, "highest_plasma_frequency_eV": 2.66, "resistivity_times_mean_free_path_along_best_axis_1e-16_ohm_m2": 41.3, "resistivity_times_mean_free_path_along_worst_axis_1e-16_ohm_m2": null}, "ground_state": {"method": "r²SCAN+rVV10", "program": "dft", "energy_above_hull_meV_per_atom": 72, "magnetic_order": "none"}, "notes_on_the_results": {"notes": ["The plasma frequency is 2.66 eV along a, 2.54 along c and 0.27 along b, with a root mean square of 2.13. On their own k-mesh, these sums have 0.21 states per eV and atom at the Fermi level.", "The resistivity times λ is 41.3 × 10⁻¹⁶ Ω m² along a, 43.8 along c and 2600 along b, with a harmonic mean of 63.3. A product of over 999 isn't given as a value, since it is only rough, and the k-mesh's noise can make it far too low.", "These figures aren't quite converged: between the two densest k-meshes that were used, the lowest, the middle and the highest plasma frequency differ by 0.08, 0.02 and 0.02 eV, and their root mean square by 1%."]}, "run_times": {"this_property": ["r²SCAN+rVV10 single point with band energies, 35 runs (18 atoms, 80 k-points): from 32 s (bands at 34 k-points) to 6.3 min (bands at 1,261 k-points) on 16 vCPUs (AMD EPYC), summing to 2.3 h.", "BoltzTraP2, band interpolation and Boltzmann transport, 6 runs (18 atoms): from 2 s (4 bands, 34 irreducible k-points) to 61 s (5 bands, 2,978 irreducible k-points) on 4 vCPUs (AMD EPYC), summing to 80 s.", "BoltzTraP2, band interpolation and Boltzmann transport, 2 runs (18 atoms, 5 bands): 5.4 min (8,127 irreducible k-points) and 19 min (16,394 irreducible k-points) on 32 vCPUs.", "Together these used 50 vCPU-hours."]}}